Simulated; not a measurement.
{"formula": "Tl2ZrI4Br2", "space_group": "C2/m", "property": "refractive index and optical absorption", "method": {"name": "r²SCAN+rVV10 by independent particles, moved to HSE06's gap, without excitons, local fields, phonons or spin–orbit coupling", "program": "dft", "known_error": "In our tests on 54 crystals with direct gaps over 1.2 eV, it missed the refractive index measured below the gap by 3% on average, while Abbe numbers were about a quarter too high, and absorption near the edge was often only half the measured."}, "notes": ["If p, d or f levels of Tl and I form a band edge, spin–orbit coupling mixes them, which can brighten a weak or forbidden transition, though not one that parity forbids, and can shrink the spread between polarisations.", "The onsets share the error of HSE06's gap. In our tests on 150 semiconductors to which it gave 1 to 4 eV, HSE06 missed the measured gap by 0.3 eV on average, and was up to about 1 eV too narrow in ionic ones.", "In our tests on five halides of Tl or Pb, HSE06's gap with the coupling was 0.4 to 1.0 eV narrower than the measured one.", "The remaining notes are on the crystal's structure and ground state.", "The gap of a halide in r²SCAN+rVV10 is typically 25 to 35% too narrow, by our tests.", "With spin–orbit coupling a gap in r²SCAN+rVV10 is usually too narrow, so it needn't be nearer the real one than the gap without."], "caution": "Some of these results are doubtful; see the notes after them.", "values": {"refractive_index_at_long_wavelengths": 2.34, "electronic_permittivity": 5.47, "refractive_index_at_589_nm": 2.54, "refractive_index_at_589_nm_by_polarisation": {"at 20° from a": 2.46, "along b": 2.56, "at 18° from c": 2.61}, "birefringence_at_long_wavelengths": 0.093, "birefringence_at_589_nm": 0.149, "abbe_number": null, "onset_of_direct_absorption_at_1_per_μm_eV": 2.8, "onset_above_band_gap_eV": 0.24, "onset_of_direct_absorption_at_10_per_μm_eV": 3.0, "direct_absorption_at_589_nm_per_μm": 0, "efficiency_of_an_ideal_solar_cell_0.5_μm_thick_by_direct_absorption_percent": 7.6}, "structure": {"cell": {"a": 13.064, "b": 8.004, "c": 8.041, "beta": 128.29}, "sites": [["Tl", "4i", 0.2462, 0, 0.7563], ["Zr", "2a", 0, 0, 0], ["I", "8j", 0.0422, 0.2516, 0.2907], ["Br", "4i", 0.2474, 0, 0.1778]], "relaxed_in": "r²SCAN+rVV10", "starting_structure": "a calculated one from the Alexandria database"}, "ground_state": {"method": "r²SCAN+rVV10", "program": "dft", "energy_above_hull_meV_per_atom": 15, "magnetic_order": "none"}, "notes_on_the_results": {"notes": ["Every transition is moved up by 0.57 eV, which makes the least direct gap 2.56 eV, as in HSE06. That is also its band gap.", "The transition across r²SCAN+rVV10's least direct gap, at Γ, is forbidden or nearly so: its Kane energy 2|p|²/m is under 0.01 eV. The first transition at that point whose mean Kane energy is 1 eV or more lies 0.84 eV higher.", "Some polarisation reaches 1 per μm at 2.72 eV, and at 3.10 eV all of them do, a spread of 0.39 eV. The first polarisation lies along b and the last at 22° from a, 90° apart.", "Up to 10 eV, the mean ε₂, smoothed by 0.1 eV, has peaks of 6.8 at 3.5 eV and 8.2 at 6.0 eV.", "The mean index rises by 0.2331 from 656 to 486 nm, for an Abbe number of 6.6, which doesn't count, since the crystal absorbs at or near those wavelengths.", "Sunlight (AM1.5G) offers 5.5 mA/cm² above the band gap of 2.56 eV, of which a film 500 nm thick on a mirror, with no reflection at its front, absorbs 3.7. With only the radiative loss of a perfect absorber with that gap, a film's efficiency would be 7.6%.", "Spin–orbit coupling, which is left out, narrows the least direct gap by 0.12 eV, and may move the onsets by as much."]}, "run_times": {"this_property": ["HSE06 single point with band energies (9 atoms, 3×3×3 k-mesh, bands at 7 k-points): 11 s on 16 vCPUs (AMD EPYC).", "r²SCAN+rVV10 single point with independent-particle optics (9 atoms, 60 k-points, 122 bands, k·p interpolation between the k-points): 2.3 min on 4 vCPUs (Intel Xeon).", "r²SCAN+rVV10 single point with independent-particle optics (9 atoms, 60 k-points, 1 k-point for the optics, 25 empty bands): 43 s on 4 vCPUs (Intel Xeon).", "Together these used 15 vCPU-minutes."]}}